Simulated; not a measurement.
{"formula": "TmMgGa", "space_group": "P-62m", "property": "Bader charges", "method": {"name": "r²SCAN, with Bader's analysis of the density", "program": "our DFT code", "known_error": "In our tests on ten compounds of lanthanides with 4f in the core, our DFT code's charge on the lanthanide was 0.03 to 0.08 e higher than VASP's, and no other element's differed by more."}, "notes": ["Sites are numbered by element in the order of the structure's list, and are given only where an element's atoms differ by 0.05 e or more.", "A Bader charge is not an oxidation state: in a salt it's usually smaller, and in an alloy it also counts how the atoms share the space.", "Our own script averages the atoms' charges, and gives any maximum of the density on a bond between two like atoms of a non-metal or metalloid to those atoms.", "Electrons between the atoms, as in an electride, count as an atom's unless the density has a maximum there.", "The remaining notes are on the crystal's structure and ground state.", "Tm is calculated as trivalent, with its 4f electrons held in the core, so their moment and levels are left out. Its PAW file is pslibrary's, regenerated with an added f projector that was set by agreement with VASP."], "structure": {"cell": {"a": 7.16, "c": 4.376}, "sites": [["Tm", "3f", 0.4279, 0, 0], ["Mg", "3g", 0.7565, 0, 0.5], ["Ga", "1a", 0, 0, 0], ["Ga", "2d", "1/3", "2/3", 0.5]], "relaxed_in": "r²SCAN", "starting_structure": "a measured one from the Crystallography Open Database"}, "values": {"mean_charges_e": {"Tm": 1.4, "Mg": 1.42, "Ga": -2.81}, "charges_of_unlike_sites_e": {"Ga1": -3.11, "Ga2": -2.67}, "mean_basin_volumes_Å3": {"Tm": 18.6, "Mg": 7.4, "Ga": 38.8}}, "ground_state": {"method": "r²SCAN", "program": "our DFT code", "energy_above_hull_meV_per_atom": 0, "magnetic_order_without_4f_moments": "none"}, "run_times": {"this_property": ["Our DFT code, r²SCAN single point with Bader charges (9 atoms, 539 k-points): 33 s on 4 vCPUs (AMD EPYC)."]}}